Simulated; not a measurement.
{"formula": "AgTiSnS4", "space_group": "Imma", "property": "magnetic ground state among collinear orders", "method": {"name": "r²SCAN", "program": "dft", "known_error": "On metals with no moment on V to Ni or in an f shell in our tests, it told rightly whether a magnet has a net moment or is an antiferromagnet in 4 of 7, gave moments to 7 of 18 that have no magnetic order, and made weak magnets' moments several times too large. Its competing phases and elements may have used one too. Put on one zero, their energies agreed within 0.13 meV per atom in nine of ten, but about one magnetic run in fifty ended in another state."}, "notes": ["The moments are spins alone, and a site's is that within a sphere whose radius is about 0.4 of its atom's shortest bond.", "The values with spin–orbit coupling rest on a further run, with no atom moved and the spins started along c. All the others leave it out."], "caution": "Some of these results are doubtful; see the notes after them.", "structure": {"cell": {"a": 7.266, "b": 7.645, "c": 10.758}, "sites": [["Ag", "4e", 0, 0.25, 0.637], ["Ti", "4c", 0.25, 0.25, 0.25], ["Sn", "4a", 0, 0, 0], ["S", "8h", 0, 0.0282, 0.2425], ["S", "8i", 0.2473, 0.25, 0.0242]], "relaxed_in": "r²SCAN", "starting_structure": "a calculated one, made by putting other elements into a structure from the Materials Project or the Crystallography Open Database and relaxing it with the learned potential PET-OMat"}, "values": {"magnetic_order": "antiferromagnetic", "kind_of_order_is_decided_in_this_method": true, "net_moment_μB_per_formula_unit": 0.0, "site_moments_μB": {"Ti": [0.26, -0.26]}, "with_spin_orbit": {"sizes_of_spin_moments_μB": {"Ti": 0.26}}, "without_it_on_the_same_k_points": {"sizes_of_spin_moments_μB": {"Ti": 0.25}}, "list_of_orders": [{"order": "the ground state's order (spins opposed in all of the Ti–Ti pairs at 3.63 Å and none at 6.60 Å)", "energy_meV_per_magnetic_atom": -4.7}, {"order": "spins opposed in all of the Ti–Ti pairs at 3.63 Å and half at 6.60 Å", "energy_meV_per_magnetic_atom": -2.6}, {"order": "no moments", "energy_meV_per_magnetic_atom": 0}]}, "ground_state": {"method": "r²SCAN", "program": "dft", "energy_above_hull_meV_per_atom": 0}, "notes_on_the_results": {"notes": ["By their coarse meshes of k-points, the list's energies can be several meV off.", "Spins are opposed in all of the Ti–Ti pairs at 3.63 Å. The spins form alternating (100) layers, 3.6 Å apart. Only some starts reach its moments, and DFT often gives such a metal moments that the real one lacks, so this one's may not be real.", "This is the lowest state found from nine collinear starts. The list's distances and energies, per Ti, are from rougher runs with fewer k-points, on the structure relaxed from parallel spins. With the full k-points, and relaxed only where that promised a gain, this state lies 4.9 meV per Ti below the state without moments. Relaxing this order promised next to no gain, so its structure is the one to which the parallel start relaxed."]}}